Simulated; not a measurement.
{"formula": "RhPdCuGa", "space_group": "F-43m", "property": "relaxed structure and formation energy", "method": {"name": "r²SCAN", "program": "dft", "known_error": "On alloys and other crystals with few anions or none in our tests, it missed measured formation enthalpies by 0.05 eV per atom and volumes by 1.5% on average. Its competing phases and elements may have used one too. Put on one zero, their energies agreed within 0.13 meV per atom in nine of ten, but about one magnetic run in fifty ended in another state."}, "notes": ["A learned potential took the relaxation's first steps, and DFT finished it. No distortion of lower symmetry was looked for, except any that an order of spins or orbitals brings, so the crystal may be unstable against one.", "The hull is built from a list of measured and predicted phases of these elements, in the same method. Most of those were relaxed by a learned potential and then loosely by DFT, which in a few left the potential's cell as it was.", "In our tests the cohesive energies of 22 transition metals missed by 0.4 eV per atom on average, and a compound carries its elements' errors in proportion.", "The states at the Fermi level are averaged over about 0.1 eV.", "Our list of phases has no other structure of this formula, so none was compared."], "values": {"formation_energy_eV_per_atom": -0.479, "energy_above_hull_meV_per_atom": 9, "cohesive_energy_eV_per_atom": 4.55, "band_gap_eV": 0.0, "states_at_fermi_level_per_eV_per_atom": 0.19, "unenhanced_sommerfeld_coefficient_mJ_per_K2_per_mol_of_atoms": 0.45, "density_g_per_cm3": 10.67, "volume_Å3_per_atom": 13.32, "magnetic_order": "none", "dimensions_of_bonding": 3, "is_polar": false, "nearest_neighbours_Å": {"Pd–Cu": 2.59, "Rh–Cu": 2.59, "Rh–Ga": 2.59}, "neighbours": {"Rh": "4 Cu at 2.59 Å, 4 Ga at 2.59 Å and 6 Pd at 2.99 Å", "Pd": "4 Cu at 2.59 Å, 4 Ga at 2.59 Å and 6 Rh at 2.99 Å", "Cu": "4 Pd at 2.59 Å, 4 Rh at 2.59 Å and 6 Ga at 2.99 Å", "Ga": "4 Rh at 2.59 Å, 4 Pd at 2.59 Å and 6 Cu at 2.99 Å"}, "lowest_mixture_of_other_formulas": [{"formula": "Pd4Cu3Ga", "space_group": "I4/mmm", "share_of_atoms": 0.5, "formation_energy_eV_per_atom": -0.349, "structure_is_from": "Alexandria"}, {"formula": "Rh4CuGa3", "space_group": "R-3m", "share_of_atoms": 0.5, "formation_energy_eV_per_atom": -0.626, "structure_is_by_analogy": true}], "energy_above_that_mixture_meV_per_atom": 9}, "structure": {"cell": {"a": 5.974}, "sites": [["Rh", "4a", 0, 0, 0], ["Pd", "4b", 0.5, 0.5, 0.5], ["Cu", "4c", 0.25, 0.25, 0.25], ["Ga", "4d", 0.75, 0.75, 0.75]], "relaxed_in": "r²SCAN", "before_relaxation": {"source": "a calculated one from the Alexandria database", "space_group": "F-43m", "cell": {"a": 6.048}, "sites": [["Rh", "4a", 0, 0, 0], ["Pd", "4b", 0.5, 0.5, 0.5], ["Cu", "4c", 0.25, 0.25, 0.25], ["Ga", "4d", 0.75, 0.75, 0.75]]}}, "notes_on_the_results": {"notes": ["The formation energy is relative to fcc Rh, fcc Pd (ferromagnetic in r²SCAN, unlike the real metal; the moments lower it by about 10 meV per atom), fcc Cu and α-Ga.", "The relaxed crystal is itself among the listed phases, one from Alexandria.", "No lower state came from starting with parallel spins."]}, "run_times": {"relaxation_and_ground_state": ["The learned potential PET-MAD, first guess at the structure, which DFT may not use (4 atoms): 11 s on 4 vCPUs (Intel Xeon).", "r²SCAN single point, 4 runs (4 atoms): from 5 s (9×9×9 k-mesh, light settings) to 13 s (9×9×9 k-mesh, spin-polarised, light settings) on 4 vCPUs (AMD EPYC), summing to 33 s.", "r²SCAN relaxation, 2 runs (4 atoms, 4 steps): 6 s (9×9×9 k-mesh) and 18 s (16×16×16 k-mesh) on 4 vCPUs (AMD EPYC).", "r²SCAN single point with band energies (4 atoms, 9×9×9 k-mesh, bands at 145 k-points): 18 s on 4 vCPUs (AMD EPYC).", "Together these used 5.7 vCPU-minutes."]}}